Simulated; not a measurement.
{"material": "amorphous Hf₂Y₂O₇ on Ga₂AsSb", "family": "amorphous insulators on silicon, germanium and other cubic channels", "design": {"channel": "Ga2AsSb", "host": "Y", "guest": "Hf", "share": 0.5, "nitrogen": 0}, "what": "one periodic stack of amorphous Hf₂Y₂O₇ and Ga₂AsSb(001), with two interfaces", "formula": "Ga48Hf24Y24As20O96Sb20", "method": "A stack is periodic, with two abrupt interfaces on Ga₂AsSb(001), and has no native oxide, interlayer, hydrogen or fixed charge. Both of the channel's faces end in Ga. The insulator has just enough extra anions to take the electrons of the faces' cut bonds. The channel is an unstrained, ordered cell of eight atoms, and not a random alloy. The insulator was melted and quenched between the faces by the learned potential PET-MAD, with every mass set to 25 u, under restraints that keep the channel whole, its back bonds free of anions, the anions apart and the film unpolarised. Then r²SCAN relaxed it for up to about eight steps at one k-point, with the channel's inner planes held, and lined up the two sides by the potentials at their atoms. The insulator's edges are medians over 6 cells of the glass alone, which PET-MAD quenched and r²SCAN relaxed. They are from PBE0 with 1/ε∞ of exact exchange, in one snapshot of PET-MAD's zero-point and 300 K vibrations. The channel's edges are HSE06's at r²SCAN's lattice, with the valence edge raised as spin–orbit coupling raises r²SCAN's. The code is our DFT code, but for the channel's lattice and spin–orbit shift and the glass's ε∞, which are VASP's.", "check_against_measurements": {"summary": "This method failed its check, against internal photoemission from one group on 12 channels and photoemission from seven groups on silicon. Between channels, a change in the insulator's conduction edge over the channel's valence edge was 0.68 eV off (root mean square), where 0.5 was allowed and predicting no change gives 0.70. A change of insulator was 0.69 eV off for electrons, against 0.64, and 0.87 for holes, against 0.92. Without silica, both were about twice as far off as predicting no change. Against internal photoemission, the conduction edges of insulators other than silica lay 0.5 eV too low on silicon, on average, and 0.5 eV too high on germanium. Barriers for holes were 0.7 eV too high on average, and Al₂O₃'s and HfO₂'s on silicon 0.9 to 2.3 eV too high. Nine of the alloy channels weren't compared, SiGe among them. The channel's gap, which the barrier for electrons subtracts, is unchecked, as are the density, the permittivity and the bonds.", "properties": {}}, "caveats": ["The potential feels no long-range field, and it sets where the ions near the interface end up, and so the interface's dipole. Melting eight pairs again in r²SCAN moved their mean barriers by up to 0.7 eV, and the standard errors leave that out.", "A stack has a gap if r²SCAN gives it over 0.3 eV at its one k-point. The others are averaged in, and the mean is unsound if they are the majority.", "By our own rule, a cell is partly crystallised if its cations' strongest Bragg peak is over half a perfect crystal's. Glassy ones have 0.15 to 0.4 of it, and some lie between.", "The hybrid's gaps of these glasses can miss those of real films by about 2 eV either way. Silica's is 9.9 eV against a measured 8.9 (Afanas'ev and Stesmans, 2000)."], "this_stack": {"electron_barrier_ev": 2.54, "hole_barrier_ev": 3.238, "r2scan_gap_at_one_k_point_ev": 1.239}, "mean_of_all_stacks": {"electron_barrier_ev": 2.508, "hole_barrier_ev": 3.271, "percent_with_a_gap": 100.0}, "partly_crystallised": false, "strongest_bragg_peak_of_the_cations": 0.276, "mean_atom_of_the_channel_faces": {"bonds_to_insulator_anions": 2.062, "bonds_to_insulator_cations": 0.125, "bonds_along_the_face": 0.0, "share_with_under_four_bonds": 0.062}, "largest_force_left_ev_angstrom": 0.078, "quench_ps": 14.4, "structure_from_learned_potential": {"lattice_angstrom": [[11.814, 0.0, 0.0], [0.0, 11.814, 0.0], [0.0, 0.0, 31.021]], "sites_fractional": [["Ga", 0.0089, 0.9775, 0.4762], ["Ga", 0.2409, 0.2351, 0.4721], ["Ga", 0.0202, 0.4707, 0.4871], ["Ga", 0.2465, 0.7832, 0.4782], ["Ga", 0.4937, 0.9488, 0.4965], ["Ga", 0.7914, 0.2803, 0.4768], ["Ga", 0.5258, 0.4875, 0.4772], ["Ga", 0.7852, 0.7763, 0.4822], ["As", 0.1275, 0.3701, 0.4287], ["Sb", 0.3906, 0.1086, 0.434], ["As", 0.1301, 0.8787, 0.4236], ["Sb", 0.3723, 0.622, 0.4377], ["As", 0.6427, 0.376, 0.4269], ["Sb", 0.8853, 0.1217, 0.4313], ["As", 0.6292, 0.874, 0.4371], ["Sb", 0.8898, 0.6185, 0.4326], ["Ga", 0.0101, 0.2474, 0.3806], ["Ga", 0.2484, 0.0096, 0.3805], ["Ga", 0.0089, 0.7474, 0.3812], ["Ga", 0.2446, 0.5043, 0.3828], ["Ga", 0.5107, 0.2491, 0.3836], ["Ga", 0.739, 0.0009, 0.3842], ["Ga", 0.5089, 0.7471, 0.3861], ["Ga", 0.7488, 0.5083, 0.3812], ["As", 0.125, 0.125, 0.3332], ["Sb", 0.375, 0.375, 0.3332], ["As", 0.125, 0.625, 0.3332], ["Sb", 0.375, 0.875, 0.3332], ["As", 0.625, 0.125, 0.3332], ["Sb", 0.875, 0.375, 0.3332], ["As", 0.625, 0.625, 0.3332], ["Sb", 0.875, 0.875, 0.3332], ["Ga", 0.0087, 0.0, 0.2856], ["Ga", 0.2413, 0.25, 0.2856], ["Ga", 0.0087, 0.5, 0.2856], ["Ga", 0.2413, 0.75, 0.2856], ["Ga", 0.5087, 0.0, 0.2856], ["Ga", 0.7413, 0.25, 0.2856], ["Ga", 0.5087, 0.5, 0.2856], ["Ga", 0.7413, 0.75, 0.2856], ["As", 0.125, 0.375, 0.238], ["Sb", 0.375, 0.125, 0.238], ["As", 0.125, 0.875, 0.238], ["Sb", 0.375, 0.625, 0.238], ["As", 0.625, 0.375, 0.238], ["Sb", 0.875, 0.125, 0.238], ["As", 0.625, 0.875, 0.238], ["Sb", 0.875, 0.625, 0.238], ["Ga", 0.0087, 0.25, 0.1904], ["Ga", 0.2413, 0.0, 0.1904], ["Ga", 0.0087, 0.75, 0.1904], ["Ga", 0.2413, 0.5, 0.1904], ["Ga", 0.5087, 0.25, 0.1904], ["Ga", 0.7413, 0.0, 0.1904], ["Ga", 0.5087, 0.75, 0.1904], ["Ga", 0.7413, 0.5, 0.1904], ["As", 0.125, 0.125, 0.1428], ["Sb", 0.375, 0.375, 0.1428], ["As", 0.125, 0.625, 0.1428], ["Sb", 0.375, 0.875, 0.1428], ["As", 0.625, 0.125, 0.1428], ["Sb", 0.875, 0.375, 0.1428], ["As", 0.625, 0.625, 0.1428], ["Sb", 0.875, 0.875, 0.1428], ["Ga", 0.0123, 0.0003, 0.0953], ["Ga", 0.2448, 0.2426, 0.0943], ["Ga", 0.0086, 0.5043, 0.0941], ["Ga", 0.238, 0.7482, 0.0943], ["Ga", 0.503, 0.0059, 0.0945], ["Ga", 0.7407, 0.2486, 0.0954], ["Ga", 0.5049, 0.5071, 0.0957], ["Ga", 0.7399, 0.748, 0.0942], ["As", 0.1332, 0.3763, 0.0497], ["Sb", 0.369, 0.1185, 0.0408], ["As", 0.1247, 0.8763, 0.0467], ["Sb", 0.3685, 0.6226, 0.045], ["As", 0.621, 0.3791, 0.0507], ["Sb", 0.8814, 0.1281, 0.0478], ["As", 0.6155, 0.8746, 0.0496], ["Sb", 0.8775, 0.631, 0.0439], ["Ga", 0.9938, 0.2831, 0.0045], ["Ga", 0.2474, 0.9711, 0.9909], ["Ga", 0.9893, 0.7825, 0.9965], ["Ga", 0.2611, 0.4712, 0.9968], ["Ga", 0.4925, 0.2761, 0.0029], ["Ga", 0.7576, 0.9806, 0.009], ["Ga", 0.4723, 0.7794, 0.0011], ["Ga", 0.7552, 0.4788, 0.004], ["O", 0.3274, 0.1461, 0.926], ["O", 0.0848, 0.0362, 0.5239], ["O", 0.7174, 0.5505, 0.8463], ["O", 0.0034, 0.9608, 0.6731], ["O", 0.4499, 0.7515, 0.6249], ["O", 0.3908, 0.5788, 0.561], ["Hf", 0.8761, 0.9817, 0.6226], ["Hf", 0.6148, 0.1104, 0.773], ["Y", 0.7981, 0.5771, 0.6582], ["O", 0.3747, 0.3708, 0.9765], ["O", 0.8035, 0.8059, 0.8212], ["O", 0.0193, 0.4141, 0.7844], ["O", 0.475, 0.2089, 0.7811], ["Hf", 0.979, 0.7507, 0.5473], ["O", 0.0567, 0.2501, 0.8473], ["O", 0.7392, 0.4893, 0.9439], ["O", 0.3438, 0.8907, 0.5037], ["Hf", 0.0986, 0.8892, 0.9026], ["O", 0.0167, 0.2836, 0.9448], ["Hf", 0.8851, 0.3959, 0.925], ["O", 0.1384, 0.0095, 0.9485], ["O", 0.0708, 0.9737, 0.8442], ["Hf", 0.7774, 0.8875, 0.923], ["O", 0.5633, 0.8681, 0.5436], ["O", 0.3253, 0.7762, 0.7876], ["Y", 0.3638, 0.6128, 0.8238], ["O", 0.2576, 0.8992, 0.6944], ["O", 0.4889, 0.4398, 0.8842], ["Y", 0.8806, 0.9665, 0.8318], ["O", 0.1846, 0.5363, 0.8429], ["Y", 0.8644, 0.2835, 0.815], ["O", 0.7102, 0.3322, 0.6537], ["O", 0.2897, 0.6833, 0.8904], ["O", 0.5075, 0.9725, 0.7858], ["O", 0.9269, 0.9266, 0.9017], ["O", 0.8726, 0.3783, 0.9914], ["Hf", 0.383, 0.8922, 0.6476], ["O", 0.634, 0.1999, 0.7187], ["Hf", 0.5698, 0.2618, 0.5447], ["O", 0.1825, 0.5252, 0.9517], ["O", 0.9599, 0.8371, 0.6027], ["O", 0.7101, 0.3802, 0.7813], ["Y", 0.231, 0.9386, 0.5592], ["O", 0.4488, 0.2975, 0.5931], ["Hf", 0.7482, 0.3458, 0.7159], ["O", 0.934, 0.1166, 0.7981], ["Y", 0.5415, 0.2363, 0.6529], ["O", 0.6372, 0.1662, 0.5975], ["O", 0.3594, 0.5738, 0.6709], ["Y", 0.0696, 0.7856, 0.6605], ["Hf", 0.6754, 0.5596, 0.781], ["O", 0.7377, 0.9854, 0.7553], ["O", 0.6937, 0.1771, 0.8226], ["O", 0.4624, 0.3636, 0.5076], ["O", 0.9216, 0.8612, 0.5008], ["O", 0.7114, 0.7676, 0.6888], ["Y", 0.7802, 0.5282, 0.5378], ["O", 0.2714, 0.9133, 0.8875], ["O", 0.3373, 0.386, 0.7997], ["Hf", 0.2706, 0.429, 0.6742], ["Hf", 0.5666, 0.0067, 0.5846], ["O", 0.3612, 0.8694, 0.9708], ["Hf", 0.1787, 0.3718, 0.8262], ["O", 0.6756, 0.5236, 0.7134], ["O", 0.5519, 0.2479, 0.949], ["O", 0.0602, 0.7433, 0.8606], ["Hf", 0.3726, 0.0606, 0.8748], ["O", 0.4108, 0.3408, 0.6982], ["O", 0.5218, 0.0887, 0.5281], ["Y", 0.8697, 0.6552, 0.8532], ["Y", 0.6617, 0.1514, 0.8983], ["O", 0.9348, 0.6759, 0.6941], ["Hf", 0.9996, 0.5598, 0.7412], ["Hf", 0.9062, 0.05, 0.7301], ["Y", 0.5527, 0.6853, 0.5655], ["O", 0.0144, 0.3131, 0.5922], ["O", 0.6412, 0.7241, 0.7726], ["O", 0.5171, 0.7197, 0.9484], ["Hf", 0.4037, 0.8021, 0.9068], ["O", 0.973, 0.5834, 0.5347], ["O", 0.6417, 0.6187, 0.6226], ["Y", 0.0453, 0.3083, 0.7236], ["O", 0.808, 0.285, 0.8872], ["Hf", 0.0479, 0.4845, 0.5849], ["Y", 0.2863, 0.6455, 0.6096], ["Y", 0.5244, 0.355, 0.8193], ["Y", 0.6122, 0.5892, 0.9034], ["O", 0.206, 0.2626, 0.688], ["Hf", 0.3406, 0.2469, 0.7452], ["O", 0.1442, 0.7808, 0.5276], ["O", 0.1654, 0.0837, 0.6084], ["O", 0.8873, 0.388, 0.5047], ["O", 0.7314, 0.2124, 0.5237], ["Y", 0.3242, 0.4003, 0.554], ["O", 0.9163, 0.1137, 0.5881], ["O", 0.0639, 0.1164, 0.7318], ["O", 0.2503, 0.3364, 0.8867], ["O", 0.7035, 0.0228, 0.9546], ["O", 0.2141, 0.2368, 0.5304], ["O", 0.0704, 0.7554, 0.9452], ["Y", 0.1448, 0.1898, 0.907], ["O", 0.8543, 0.8657, 0.9838], ["O", 0.4763, 0.8477, 0.704], ["Hf", 0.1144, 0.1033, 0.8007], ["O", 0.2442, 0.1262, 0.8437], ["O", 0.0852, 0.641, 0.6107], ["Y", 0.6101, 0.8435, 0.828], ["O", 0.2145, 0.9762, 0.777], ["O", 0.8957, 0.4407, 0.704], ["O", 0.7185, 0.978, 0.8705], ["O", 0.8672, 0.2318, 0.7356], ["O", 0.2305, 0.8278, 0.6178], ["O", 0.7122, 0.9377, 0.6134], ["O", 0.4882, 0.1988, 0.8701], ["O", 0.1823, 0.2532, 0.7744], ["O", 0.9693, 0.5233, 0.8957], ["Y", 0.1328, 0.8174, 0.7975], ["O", 0.8079, 0.0481, 0.6768], ["Y", 0.5429, 0.6623, 0.6809], ["Hf", 0.4081, 0.3115, 0.9144], ["O", 0.6134, 0.5827, 0.5102], ["O", 0.8614, 0.6089, 0.7792], ["Y", 0.8069, 0.2859, 0.5925], ["O", 0.9574, 0.907, 0.7639], ["O", 0.4927, 0.9359, 0.8817], ["O", 0.6729, 0.3907, 0.5629], ["O", 0.5155, 0.0271, 0.6509], ["O", 0.5012, 0.7113, 0.8606], ["O", 0.2178, 0.4519, 0.6135], ["Hf", 0.3642, 0.9174, 0.7507], ["Hf", 0.0794, 0.1695, 0.5668], ["O", 0.7441, 0.732, 0.903], ["O", 0.1348, 0.4754, 0.708], ["O", 0.5143, 0.5291, 0.7944], ["O", 0.3921, 0.9754, 0.5908], ["Hf", 0.1349, 0.6092, 0.9008], ["O", 0.8737, 0.4869, 0.6017], ["O", 0.1386, 0.4573, 0.5302], ["Y", 0.8188, 0.7773, 0.7481], ["Y", 0.6533, 0.9399, 0.6851], ["Y", 0.1796, 0.0707, 0.6806], ["O", 0.0971, 0.6871, 0.7542], ["O", 0.3472, 0.0897, 0.7221], ["O", 0.7963, 0.7198, 0.5392]]}, "structure_after_r2scan": {"lattice_angstrom": [[11.814, 0.0, 0.0], [0.0, 11.814, 0.0], [0.0, 0.0, 31.021]], "sites_fractional": [["Ga", 0.006, 0.9798, 0.474], ["Ga", 0.2421, 0.2372, 0.4713], ["Ga", 0.0191, 0.4732, 0.4864], ["Ga", 0.2424, 0.784, 0.4767], ["Ga", 0.4878, 0.95, 0.4946], ["Ga", 0.7886, 0.2837, 0.4754], ["Ga", 0.5217, 0.4881, 0.4764], ["Ga", 0.7797, 0.778, 0.4788], ["As", 0.1269, 0.37, 0.4281], ["Sb", 0.3894, 0.109, 0.4333], ["As", 0.1287, 0.8801, 0.4221], ["Sb", 0.3691, 0.6226, 0.4375], ["As", 0.6405, 0.3775, 0.4262], ["Sb", 0.8825, 0.1247, 0.4304], ["As", 0.6261, 0.874, 0.4357], ["Sb", 0.8908, 0.62, 0.432], ["Ga", 0.0102, 0.2469, 0.3802], ["Ga", 0.2483, 0.01, 0.3799], ["Ga", 0.0091, 0.7479, 0.3803], ["Ga", 0.2441, 0.5039, 0.3826], ["Ga", 0.5103, 0.249, 0.3832], ["Ga", 0.7383, 0.0006, 0.3838], ["Ga", 0.5077, 0.7459, 0.3856], ["Ga", 0.7493, 0.5085, 0.3809], ["As", 0.125, 0.125, 0.3332], ["Sb", 0.375, 0.375, 0.3332], ["As", 0.125, 0.625, 0.3332], ["Sb", 0.375, 0.875, 0.3332], ["As", 0.625, 0.125, 0.3332], ["Sb", 0.875, 0.375, 0.3332], ["As", 0.625, 0.625, 0.3332], ["Sb", 0.875, 0.875, 0.3332], ["Ga", 0.0087, 0.0, 0.2856], ["Ga", 0.2413, 0.25, 0.2856], ["Ga", 0.0087, 0.5, 0.2856], ["Ga", 0.2413, 0.75, 0.2856], ["Ga", 0.5087, 0.0, 0.2856], ["Ga", 0.7413, 0.25, 0.2856], ["Ga", 0.5087, 0.5, 0.2856], ["Ga", 0.7413, 0.75, 0.2856], ["As", 0.125, 0.375, 0.238], ["Sb", 0.375, 0.125, 0.238], ["As", 0.125, 0.875, 0.238], ["Sb", 0.375, 0.625, 0.238], ["As", 0.625, 0.375, 0.238], ["Sb", 0.875, 0.125, 0.238], ["As", 0.625, 0.875, 0.238], ["Sb", 0.875, 0.625, 0.238], ["Ga", 0.0087, 0.25, 0.1904], ["Ga", 0.2413, 0.0, 0.1904], ["Ga", 0.0087, 0.75, 0.1904], ["Ga", 0.2413, 0.5, 0.1904], ["Ga", 0.5087, 0.25, 0.1904], ["Ga", 0.7413, 0.0, 0.1904], ["Ga", 0.5087, 0.75, 0.1904], ["Ga", 0.7413, 0.5, 0.1904], ["As", 0.125, 0.125, 0.1428], ["Sb", 0.375, 0.375, 0.1428], ["As", 0.125, 0.625, 0.1428], ["Sb", 0.375, 0.875, 0.1428], ["As", 0.625, 0.125, 0.1428], ["Sb", 0.875, 0.375, 0.1428], ["As", 0.625, 0.625, 0.1428], ["Sb", 0.875, 0.875, 0.1428], ["Ga", 0.012, 0.0004, 0.0949], ["Ga", 0.2435, 0.2432, 0.0937], ["Ga", 0.0072, 0.5052, 0.0939], ["Ga", 0.2368, 0.7485, 0.0938], ["Ga", 0.5017, 0.0063, 0.0938], ["Ga", 0.7401, 0.2488, 0.0952], ["Ga", 0.504, 0.5076, 0.0955], ["Ga", 0.7392, 0.7487, 0.0938], ["As", 0.1301, 0.3766, 0.0487], ["Sb", 0.3655, 0.1178, 0.0392], ["As", 0.1222, 0.8755, 0.0452], ["Sb", 0.3663, 0.6219, 0.0442], ["As", 0.6179, 0.3778, 0.0499], ["Sb", 0.8801, 0.1278, 0.0471], ["As", 0.6135, 0.8739, 0.048], ["Sb", 0.8748, 0.6303, 0.0424], ["Ga", 0.9891, 0.2841, 0.0034], ["Ga", 0.2427, 0.9705, 0.9885], ["Ga", 0.986, 0.7816, 0.9947], ["Ga", 0.2573, 0.4717, 0.9954], ["Ga", 0.4885, 0.276, 0.0018], ["Ga", 0.7561, 0.9814, 0.0079], ["Ga", 0.468, 0.7788, 0.9994], ["Ga", 0.7509, 0.4782, 0.003], ["O", 0.321, 0.1453, 0.925], ["O", 0.0819, 0.037, 0.522], ["O", 0.7118, 0.5506, 0.8451], ["O", 0.9988, 0.9571, 0.6724], ["O", 0.4481, 0.7513, 0.6239], ["O", 0.3874, 0.5792, 0.56], ["Hf", 0.8742, 0.9783, 0.6215], ["Hf", 0.6093, 0.1086, 0.7722], ["Y", 0.7904, 0.5648, 0.6556], ["O", 0.371, 0.3709, 0.9749], ["O", 0.7948, 0.8047, 0.8189], ["O", 0.0148, 0.4145, 0.7832], ["O", 0.4716, 0.2099, 0.7787], ["Hf", 0.9699, 0.7568, 0.544], ["O", 0.0514, 0.2469, 0.8458], ["O", 0.7342, 0.4893, 0.9425], ["O", 0.3387, 0.8899, 0.5026], ["Hf", 0.0933, 0.8863, 0.8999], ["O", 0.0115, 0.2835, 0.9432], ["Hf", 0.8797, 0.3962, 0.9241], ["O", 0.1317, 0.007, 0.9459], ["O", 0.065, 0.9706, 0.8419], ["Hf", 0.7724, 0.887, 0.9221], ["O", 0.5594, 0.8683, 0.5411], ["O", 0.3165, 0.772, 0.7851], ["Y", 0.3585, 0.6077, 0.8228], ["O", 0.2524, 0.8974, 0.6929], ["O", 0.4813, 0.4393, 0.8826], ["Y", 0.8735, 0.9642, 0.8303], ["O", 0.1783, 0.5353, 0.8406], ["Y", 0.8603, 0.281, 0.8146], ["O", 0.7074, 0.3355, 0.6525], ["O", 0.2827, 0.6817, 0.8886], ["O", 0.5016, 0.9711, 0.7842], ["O", 0.9213, 0.921, 0.8992], ["O", 0.8689, 0.3793, 0.9901], ["Hf", 0.378, 0.8913, 0.6457], ["O", 0.6302, 0.196, 0.7169], ["Hf", 0.5672, 0.2616, 0.543], ["O", 0.1788, 0.5223, 0.9494], ["O", 0.9588, 0.8351, 0.6006], ["O", 0.7064, 0.3784, 0.7801], ["Y", 0.225, 0.9355, 0.5585], ["O", 0.4468, 0.2975, 0.5912], ["Hf", 0.7437, 0.3418, 0.7153], ["O", 0.9291, 0.114, 0.7966], ["Y", 0.5375, 0.2371, 0.6509], ["O", 0.634, 0.1673, 0.5957], ["O", 0.3562, 0.5724, 0.6708], ["Y", 0.0675, 0.7781, 0.6647], ["Hf", 0.6705, 0.5574, 0.78], ["O", 0.7322, 0.986, 0.753], ["O", 0.6895, 0.1747, 0.8212], ["O", 0.4581, 0.362, 0.5055], ["O", 0.9143, 0.8652, 0.4968], ["O", 0.7, 0.7756, 0.6873], ["Y", 0.7774, 0.5293, 0.5364], ["O", 0.266, 0.9119, 0.8858], ["O", 0.3309, 0.3859, 0.7978], ["Hf", 0.2664, 0.4283, 0.6736], ["Hf", 0.5631, 0.0062, 0.5824], ["O", 0.3562, 0.8677, 0.9688], ["Hf", 0.1725, 0.3701, 0.8246], ["O", 0.6721, 0.5231, 0.7126], ["O", 0.5475, 0.2482, 0.9475], ["O", 0.0546, 0.7408, 0.857], ["Hf", 0.3672, 0.0591, 0.874], ["O", 0.4068, 0.3372, 0.6962], ["O", 0.5205, 0.0896, 0.5262], ["Y", 0.863, 0.6563, 0.8524], ["Y", 0.6572, 0.1507, 0.8979], ["O", 0.9175, 0.6707, 0.6918], ["Hf", 0.9922, 0.5611, 0.7377], ["Hf", 0.9018, 0.0472, 0.7287], ["Y", 0.5488, 0.6857, 0.5644], ["O", 0.0127, 0.3124, 0.5901], ["O", 0.6332, 0.7209, 0.7709], ["O", 0.5111, 0.7181, 0.9466], ["Hf", 0.3969, 0.8001, 0.9053], ["O", 0.9696, 0.5883, 0.5366], ["O", 0.6376, 0.6173, 0.6211], ["Y", 0.0407, 0.3076, 0.7231], ["O", 0.803, 0.2851, 0.8862], ["Hf", 0.045, 0.4852, 0.585], ["Y", 0.284, 0.643, 0.6099], ["Y", 0.5189, 0.3533, 0.8187], ["Y", 0.6056, 0.5885, 0.9026], ["O", 0.2016, 0.2615, 0.6872], ["Hf", 0.3349, 0.2459, 0.7437], ["O", 0.1364, 0.782, 0.5249], ["O", 0.1629, 0.0818, 0.6072], ["O", 0.8837, 0.3927, 0.5025], ["O", 0.7302, 0.2122, 0.522], ["Y", 0.3211, 0.4004, 0.553], ["O", 0.9145, 0.1108, 0.5872], ["O", 0.0584, 0.1152, 0.7302], ["O", 0.2452, 0.3338, 0.8847], ["O", 0.7016, 0.0243, 0.9534], ["O", 0.2107, 0.2388, 0.5291], ["O", 0.0653, 0.7519, 0.9423], ["Y", 0.1383, 0.1885, 0.906], ["O", 0.8522, 0.8666, 0.9818], ["O", 0.4702, 0.8507, 0.7024], ["Hf", 0.1094, 0.1, 0.7994], ["O", 0.2407, 0.123, 0.8418], ["O", 0.0869, 0.6306, 0.6171], ["Y", 0.6035, 0.8407, 0.8274], ["O", 0.2054, 0.972, 0.7744], ["O", 0.8927, 0.4377, 0.7031], ["O", 0.7127, 0.9762, 0.8694], ["O", 0.863, 0.2296, 0.734], ["O", 0.2273, 0.8244, 0.6167], ["O", 0.7088, 0.9397, 0.6115], ["O", 0.4822, 0.1979, 0.8686], ["O", 0.1768, 0.2504, 0.7732], ["O", 0.9636, 0.5221, 0.8939], ["Y", 0.1241, 0.8127, 0.793], ["O", 0.8058, 0.0498, 0.6748], ["Y", 0.5414, 0.6665, 0.6806], ["Hf", 0.4021, 0.3104, 0.9135], ["O", 0.6098, 0.5835, 0.5089], ["O", 0.8594, 0.6102, 0.778], ["Y", 0.8037, 0.2841, 0.5903], ["O", 0.9497, 0.9027, 0.7622], ["O", 0.4862, 0.9335, 0.8798], ["O", 0.6706, 0.3904, 0.5601], ["O", 0.5093, 0.0298, 0.6482], ["O", 0.4941, 0.7087, 0.8591], ["O", 0.2181, 0.4472, 0.6126], ["Hf", 0.3579, 0.9142, 0.7493], ["Hf", 0.0772, 0.1681, 0.5659], ["O", 0.7363, 0.7329, 0.9013], ["O", 0.1306, 0.4739, 0.7075], ["O", 0.51, 0.5257, 0.7931], ["O", 0.3882, 0.9715, 0.5883], ["Hf", 0.129, 0.6072, 0.8992], ["O", 0.8695, 0.4817, 0.5996], ["O", 0.1353, 0.4621, 0.5296], ["Y", 0.8079, 0.7762, 0.7458], ["Y", 0.6478, 0.9479, 0.6835], ["Y", 0.1751, 0.0687, 0.68], ["O", 0.0911, 0.698, 0.7407], ["O", 0.3409, 0.0881, 0.7218], ["O", 0.79, 0.7224, 0.5357]]}, "definitions": "The barrier for holes is the channel's valence edge less the insulator's, and that for electrons is the insulator's conduction edge less the channel's. By our own rule, the glass's valence edge passes over one filled level for every 20 anions, which in oxides usually puts it 0.2 to 0.7 eV under the highest, and with nitrogen can put it further. Its conduction edge passes over up to as many empty levels that are spread over fewer than ten atoms.", "run_times": ["r²SCAN and HSE06 on the channel's crystal in our DFT code (8 atoms): 91 s on 16 vCPUs (AMD EPYC).", "melt, quench and vibrations of the glass with PET-MAD, 6 runs (99 atoms): 831 to 927 s each on 4 vCPUs (Intel Xeon).", "r²SCAN relaxation of the glass in our DFT code, 6 runs (99 atoms): 112 to 301 s each on 16 vCPUs (AMD EPYC, Intel Xeon).", "levels of the glass in our DFT code, once with HSE06 and twice with dielectric-dependent PBE0, 6 runs (99 atoms): 342 to 863 s each on 16 vCPUs (AMD EPYC, Intel Xeon).", "melt and quench of the insulator on the channel with PET-MAD, 10 runs (232 atoms): 831 to 1,155 s each on 16 vCPUs (Intel Xeon).", "r²SCAN relaxation of the stack in our DFT code, 10 runs (232 atoms): 315 to 903 s each on 16 vCPUs (AMD EPYC, Intel Xeon)."]}